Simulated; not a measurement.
{"formula": "C15H16ClCuN3O2", "space_group": "P-1", "property": "band gap", "method": {"name": "HSE06, without phonons or spin–orbit coupling", "program": "dft", "known_error": "In our tests on nine magnetic oxides of copper, HSE06's gap was always wider than the measured one, by 1.4 eV on average."}, "notes": ["The least direct gap is taken within one spin.", "Excitations within a partly filled d shell can absorb light far below this gap.", "Coordinates of k are in the reciprocal axes of the conventional cell.", "The remaining notes are on the crystal's structure and ground state.", "r²SCAN binds monovalent Cu in oxides too weakly against divalent Cu and the metal, by about 0.1 eV for each Cu atom in our test against measurement. So it makes Cu₂O unstable against CuO and Cu, though the real one is stable. r²SCAN binds monovalent Cu in halides too weakly against divalent Cu and the metal, by 0.3 to 0.5 eV for each Cu atom in our tests against measurement. So it makes the real CuCl, CuBr and CuI unstable, and halides with less Cu too stable.", "r²SCAN+rVV10 can choose the wrong magnetic order, or give one to a crystal that really has none."], "caution": "The crystal's structure or ground state is in some doubt; see the notes after the results.", "structure": {"cell": {"a": 7.043, "b": 9.269, "c": 11.142, "alpha": 85, "beta": 86.08, "gamma": 81.57}, "sites": [["N", "2i", 0.1696, 0.1282, 0.2366], ["N", "2i", 0.2211, 0.0446, 0.4572], ["N", "2i", 0.2574, 0.9719, 0.5658], ["H", "2i", 0.1333, 0.3962, 0.508], ["H", "2i", 0.1275, 0.3251, 0.9714], ["H", "2i", 0.1366, 0.5282, 0.1071], ["H", "2i", 0.1476, 0.0689, 0.066], ["H", "2i", 0.131, 0.2462, 0.6179], ["H", "2i", 0.163, 0.4683, 0.3242], ["H", "2i", 0.242, 0.8825, 0.792], ["H", "2i", 0.2455, 0.1248, 0.8542], ["H", "2i", 0.3517, 0.2921, 0.5536], ["H", "2i", 0.3201, 0.704, 0.965], ["H", "2i", 0.3808, 0.5452, 0.5502], ["H", "2i", 0.3893, 0.0475, 0.6774], ["H", "2i", 0.4407, -0.012, 0.8971], ["H", "2i", 0.4345, 0.4431, 0.93], ["H", "2i", 0.469, 0.1754, 0.8899], ["H", "2i", 0.4661, 0.3627, 0.7229], ["Cu", "2i", 0.2112, 0.9293, 0.322], ["C", "2i", 0.1408, 0.3037, 0.0677], ["C", "2i", 0.1439, 0.4151, 0.1426], ["C", "2i", 0.1532, 0.1609, 0.119], ["C", "2i", 0.1588, 0.3816, 0.2658], ["C", "2i", 0.1734, 0.236, 0.3113], ["C", "2i", 0.2028, 0.2864, 0.5344], ["C", "2i", 0.1982, 0.186, 0.4385], ["C", "2i", 0.2683, 0.8278, 0.5537], ["C", "2i", 0.2961, 0.7698, 0.777], ["C", "2i", 0.3135, 0.7251, 0.6598], ["C", "2i", 0.3387, 0.6685, 0.874], ["C", "2i", 0.372, 0.5777, 0.6415], ["C", "2i", 0.4017, 0.095, 0.8481], ["C", "2i", 0.4, 0.5222, 0.8544], ["C", "2i", 0.4166, 0.4764, 0.738], ["O", "2i", 0.2442, 0.7742, 0.455], ["O", "2i", 0.4716, 0.0953, 0.7254], ["Cl", "2i", 0.1313, 0.7975, 0.18]], "relaxed_in": "r²SCAN+rVV10", "starting_structure": "a measured one from the Crystallography Open Database"}, "values": {"band_gap_eV": 2.96, "gap_type": "between opposite spins", "valence_top_at": "zone-boundary point k = (0, 0.5, 0)", "conduction_bottom_at": "zone-boundary point k = (0, 0, 0.5)", "least_direct_gap_eV": 2.99, "least_direct_gap_at": "zone-boundary point k = (0, 0, 0.5)", "sizes_of_the_largest_moments_within_atomic_spheres_μB": {"Cu": 0.71}}, "ground_state": {"method": "r²SCAN+rVV10", "program": "dft", "energy_above_hull_meV_per_atom": 223, "band_gap_eV": 1.7, "magnetic_order": "ferromagnetic", "kind_of_order_is_decided_in_this_method": false}, "notes_on_the_results": {"notes": ["The valence top is in the minority spin, and the conduction bottom in the other.", "The remaining notes are on the crystal's structure and ground state.", "The magnetic order is undecided, since the lowest states are too close to rank with confidence."]}, "run_times": {"this_property": ["HSE06 single point with band energies (76 atoms, 12 k-points, bands at 8 k-points, spin-polarised): 1.8 min on 32 vCPUs (Intel Xeon)."]}}